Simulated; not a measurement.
{"formula": "Al2TiO5", "space_group": "Cmc2_1", "property": "orbital make-up of the electronic states", "method": {"name": "r²SCAN, with Löwdin's projections of the states", "program": "our DFT code", "known_error": "In our tests on 61 crystals, our DFT code and VASP agreed within 0.05 eV on a centre and 1 point on a share nine times in ten, but another choice of orbitals often changes a share by 10 to 60% of itself, and typically moves a centre by 0.1 eV, or by 0.3 for an early metal's d and 0.7 for a metal's p."}, "notes": ["Our DFT code projects the states on free atoms' orbitals, made orthogonal by Löwdin's method, and our own script averages over energy, so counts and shares are approximate.", "A shell's centre is the mean energy of the middle 80% of its filled states, over all its element's atoms, and its marks are the means around their 10% and 90% points. Its count includes its share of the bonds, so a formally empty shell has one too.", "What a shell has below the lowest energy that is counted, as in the 2s bands of N, O and F, is left out, so its count can be short.", "Energies are from the valence-band top, and states are counted down to −12 eV. A shell may have gaps between its marks, so its centre is a mean and needn't be a level. Weight in a distant band can pull a mark far out, and the centre too.", "The shares of the highest filled and the lowest empty state are means over any states that are degenerate with them. Those within 0.3 eV can differ, since a flatter band nearby can outweigh that state.", "The rest of the states lies in shells that aren't named, such as most elements' outer s, or in no orbital, as between the atoms. Most metals' empty p shells aren't projected on, so their neighbours' counts and shares take in part of that weight.", "The remaining notes are on the crystal's structure and ground state.", "In a wide-gap oxide of Ti, V, Nb, Ta, Mo or W, the gap in r²SCAN is typically 0 to 15% below the measured edge of absorption, by our tests."], "structure": {"cell": {"a": 3.624, "b": 9.445, "c": 9.525}, "sites": [["Al", "4a", 0, 0.1422, 0], ["Al", "4a", 0, 0.1901, 0.3234], ["Ti", "4a", 0, 0.1263, 0.6311], ["O", "4a", 0, 0.0438, 0.449], ["O", "4a", 0, 0.0595, 0.1808], ["O", "4a", 0, 0.2465, 0.8238], ["O", "4a", 0, 0.307, 0.4955], ["O", "4a", 0, 0.3181, 0.1502]], "relaxed_in": "r²SCAN", "starting_structure": "a calculated one from the Alexandria database"}, "values": {"filled_shells": {"Al 3p": {"electrons_per_atom": 0.6, "centre_eV": -3.5, "lower_mark_eV": -5.1, "upper_mark_eV": -1.4}, "Ti 3d": {"electrons_per_atom": 1.9, "centre_eV": -3.01, "lower_mark_eV": -5.1, "upper_mark_eV": -1.0}, "O 2p": {"electrons_per_atom": 5.1, "centre_eV": -2.27, "lower_mark_eV": -4.9, "upper_mark_eV": -0.4}}, "shares_within_0.3_eV_of_the_valence_band_top_percent": {"O 2p": 96, "Ti 3d": 1, "Al 3p": 1, "the rest": 2}, "shares_within_0.3_eV_of_the_conduction_band_bottom_percent": {"Ti 3d": 86, "O 2p": 11, "Al 3p": 1, "the rest": 2}, "shares_of_the_highest_filled_state_percent": {"O 2p": 96, "Ti 3d": 1, "Al 3p": 1, "the rest": 2}, "shares_of_the_lowest_empty_state_percent": {"Ti 3d": 90, "O 2p": 9, "Al 3p": 1, "the rest": 1}}, "ground_state": {"method": "r²SCAN", "program": "our DFT code", "energy_above_hull_meV_per_atom": 34, "magnetic_order": "none"}, "notes_on_the_results": {"notes": ["The remaining notes are on the crystal's structure and ground state.", "Another structure of this formula, one from the Materials Project in space group Cmcm, lies 12 meV per atom below the crystal."]}, "run_times": {"this_property": ["Our DFT code, r²SCAN single point with density of states (16 atoms, 192 k-points, 1,536-point k-mesh for the density of states): 27 s on 16 vCPUs (AMD EPYC)."]}}